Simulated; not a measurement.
{"formula": "AlVMoO7", "space_group": "Pnma", "property": "band gap", "method": {"name": "HSE06, without phonons or spin–orbit coupling, but for the values that name the coupling", "program": "dft", "known_error": "In our tests on 25 oxides of early transition metals to which it gave 2 to 4 eV, HSE06 missed the measured gap, mostly an edge of absorption, by 0.4 eV on average, and was usually too wide."}, "notes": ["HSE06's band edges were sought on its k-mesh, at points where the ground state's bands lie at or near their edges, and where its own levels pointed to a narrower gap. So a place that symmetry doesn't fix is usually taken from those bands, and is only rough.", "Coordinates of k are in the reciprocal axes of the conventional cell."], "values": {"band_gap_eV": 3.86, "gap_type": "direct", "valence_top_at": "near k = (0.33, 0, 0)", "conduction_bottom_at": "near k = (0.33, 0, 0)", "least_direct_gap_eV": 3.86, "band_gap_with_spin_orbit_eV": 3.86}, "structure": {"cell": {"a": 12.788, "b": 5.372, "c": 8.171}, "sites": [["Al", "4c", 0.1123, 0.25, 0.2346], ["V", "4c", 0.0132, 0.25, 0.5695], ["Mo", "4c", 0.3555, 0.25, 0.454], ["O", "4c", 0.0921, 0.25, 0.7177], ["O", "4c", 0.2468, 0.25, 0.322], ["O", "4c", 0.4731, 0.25, 0.3423], ["O", "8d", 0.07, 0.0209, 0.4026], ["O", "8d", 0.1482, 0.008, 0.0848]], "relaxed_in": "r²SCAN", "starting_structure": "a measured one from the Crystallography Open Database"}, "ground_state": {"method": "r²SCAN", "program": "dft", "energy_above_hull_meV_per_atom": 0, "band_gap_eV": 2.61, "magnetic_order": "none"}, "notes_on_the_results": {"notes": ["The conduction bands are as low at Γ, to within 0.01 eV.", "Spin–orbit coupling doesn't change the gap in r²SCAN on this structure, and so is taken not to change HSE06's."]}, "run_times": {"this_property": ["HSE06 single point with band energies (40 atoms, 30 k-points, bands at 5 k-points): 45 s on 32 vCPUs (AMD EPYC).", "r²SCAN+SOC single point with band energies (40 atoms, 24 k-points, with a search for the band edges over many further k-points): 36 s on 16 vCPUs (AMD EPYC).", "Together these used 34 vCPU-minutes.", "Of these, the runs added for a study of the band edges with spin–orbit coupling (methods run: r²SCAN+SOC) used 9.6 vCPU-minutes.", "A calculation may also rest on runs that weren't added for it."]}}